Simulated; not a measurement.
{"formula": "LaMg2Al9", "space_group": "R-3m", "property": "relaxed structure and formation energy", "method": {"name": "r²SCAN", "program": "dft", "known_error": "On alloys and other crystals with few anions or none in our tests, it missed measured formation enthalpies by 0.05 eV per atom and volumes by 1.5% on average. Its competing phases and elements may have used any of our builds. Put on one zero, their energies agreed within 0.13 meV per atom in nine of ten, but about one magnetic run in fifty ended in another state."}, "notes": ["A learned potential took the relaxation's first steps, and DFT finished it. No distortion of lower symmetry was looked for, except any that an order of spins or orbitals brings, so the crystal may be unstable against one.", "The hull is built from a list of measured and predicted phases of these elements, in the same method. Most of those were relaxed by a learned potential and then loosely by DFT, which in a few left the potential's cell as it was.", "The states at the Fermi level are averaged over about 0.1 eV.", "A label such as Al1 counts that element's sites, in the structure's order.", "The formation energy is relative to double hcp La, hcp Mg and fcc Al.", "Our list of phases has no other structure of this formula, so none was compared."], "structure": {"cell": {"a": 5.53, "c": 26.062}, "sites": [["La", "3a", 0, 0, 0], ["Mg", "6c", 0, 0, 0.1443], ["Al", "3b", 0, 0, 0.5], ["Al", "6c", 0, 0, 0.3349], ["Al", "18h", 0.1644, 0.8356, 0.2487]], "relaxed_in": "r²SCAN", "before_relaxation": {"source": "a calculated one from the Alexandria database", "space_group": "R-3m", "cell": {"a": 5.546, "c": 26.361}, "sites": [["La", "3a", 0, 0, 0], ["Mg", "6c", 0, 0, 0.1439], ["Al", "3b", 0, 0, 0.5], ["Al", "6c", 0, 0, 0.3347], ["Al", "18h", 0.164, 0.836, 0.2487]]}}, "values": {"formation_energy_eV_per_atom": -0.145, "energy_above_hull_meV_per_atom": 22, "cohesive_energy_eV_per_atom": 3.45, "band_gap_eV": 0.0, "states_at_fermi_level_per_eV_per_atom": 0.46, "unenhanced_sommerfeld_coefficient_mJ_per_K2_per_mol_of_atoms": 1.09, "density_g_per_cm3": 3.11, "volume_Å3_per_atom": 19.18, "magnetic_order": "none", "dimensions_of_bonding": 3, "is_polar": false, "nearest_neighbours_Å": {"Al–Al": 2.68, "Mg–Al": 3.14, "La–Al": 3.19}, "neighbours": {"La": "18 Al (6 at 3.19 and 12 at 3.54 Å) and 2 Mg at 3.76 Å", "Mg": "12 Al (3 at 3.14, 6 at 3.17 and 3 at 3.25 Å), 3 Mg at 3.40 Å and 1 La at 3.76 Å", "Al1": "6 Al at 2.68 Å and 6 Mg at 3.25 Å [icosahedron]", "Al2": "9 Al (3 at 2.70, 3 at 2.74 and 3 at 3.19 Å) and 3 La at 3.19 Å", "Al3": "7 Al at 2.68 to 2.80 Å, 3 Mg (1 at 3.14 and 2 at 3.17 Å) and 2 La at 3.54 Å [icosahedron]"}, "lowest_mixture_of_other_formulas": [{"formula": "MgAl2", "space_group": "P6_3/mmc", "share_of_atoms": 0.5, "formation_energy_eV_per_atom": -0.012, "structure_is_from": "the Materials Project"}, {"formula": "La3Al11", "space_group": "Immm", "share_of_atoms": 0.389, "formation_energy_eV_per_atom": -0.414, "structure_is_from": "the Materials Project"}, {"formula": "Al", "share_of_atoms": 0.111}], "energy_above_that_mixture_meV_per_atom": 22}, "notes_on_the_results": {"notes": ["The relaxed crystal is itself among the listed phases, one from Alexandria.", "No moments survive from a start with parallel spins."]}, "run_times": {"relaxation_and_ground_state": ["The learned potential PET-MAD, first guess at the structure, which DFT may not use (12 atoms): 10 s on 4 vCPUs (AMD EPYC).", "r²SCAN single point, 4 runs (12 atoms): from 9 s (49 k-points, spin-polarised) to 17 s (500 k-points) on 4 vCPUs (AMD EPYC), summing to 49 s.", "r²SCAN relaxation (12 atoms, 196 k-points, 5 steps): 6 s on 16 vCPUs (AMD EPYC).", "r²SCAN single point with band energies (12 atoms, 196 k-points, bands at 98 k-points): 6 s on 16 vCPUs (AMD EPYC).", "Together these used 7.1 vCPU-minutes."]}}